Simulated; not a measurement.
{"formula": "AgAuS4", "space_group": "P2/c", "property": "relaxed structure and formation energy", "method": {"name": "r²SCAN", "program": "dft", "known_error": "On compounds other than oxides and halides in our tests, it missed measured formation enthalpies by 0.06 eV per atom and volumes by 1.6% on average. Its competing phases and elements may have used one too. Put on one zero, their energies agreed within 0.13 meV per atom in nine of ten, but about one magnetic run in fifty ended in another state."}, "notes": ["A learned potential took the relaxation's first steps, and DFT finished it. No distortion of lower symmetry was looked for, except any that an order of spins or orbitals brings, so the crystal may be unstable against one.", "The values with spin–orbit coupling rest on a further run, with no atom moved. All the others leave it out.", "The hull is built from a list of measured and predicted phases of these elements, in the same method. Most of those were relaxed by a learned potential and then loosely by DFT, which in a few left the potential's cell as it was.", "In our tests the cohesive energies of 22 transition metals missed by 0.4 eV per atom on average, and a compound carries its elements' errors in proportion.", "A label such as S1 counts that element's sites, in the structure's order.", "The formation energy is relative to fcc Ag, fcc Au and orthorhombic S₈.", "Our list of phases has no other structure of this formula, so none was compared.", "r²SCAN puts Cu's and Ag's filled d levels too high, so such a compound's gap is typically 0.6 to 1.1 eV too narrow, and can close."], "caution": "Some of these results are doubtful; see the notes after them.", "structure": {"cell": {"a": 8.051, "b": 4.242, "c": 8.661, "beta": 121.95}, "sites": [["Ag", "2e", 0, 0.0151, 0.25], ["Au", "2b", 0.5, 0.5, 0], ["S", "4g", 0.2184, 0.4264, 0.2014], ["S", "4g", 0.2973, 0.1612, 0.0512]], "relaxed_in": "r²SCAN", "before_relaxation": {"source": "a calculated one from the Open Quantum Materials Database", "space_group": "P2/c", "cell": {"a": 8.098, "b": 4.338, "c": 8.681, "beta": 122.1}, "sites": [["Ag", "2e", 0, 0.0165, 0.25], ["Au", "2b", 0.5, 0.5, 0], ["S", "4g", 0.2162, 0.4209, 0.1999], ["S", "4g", 0.2973, 0.1628, 0.0511]]}}, "values": {"formation_energy_eV_per_atom": -0.069, "energy_above_hull_meV_per_atom": 14, "cohesive_energy_eV_per_atom": 3.09, "band_gap_eV": 0.51, "gap_is_direct": false, "least_direct_gap_eV": 1.01, "density_g_per_cm3": 5.73, "volume_Å3_per_atom": 20.91, "magnetic_order": "none", "formation_energy_with_spin_orbit_eV_per_atom": -0.074, "band_gap_with_spin_orbit_eV": 0.53, "least_direct_gap_with_spin_orbit_eV": 1.03, "dimensions_of_bonding": 3, "is_polar": false, "nearest_neighbours_Å": {"S–S": 2.06, "Au–S": 2.39, "Ag–S": 2.55}, "neighbours": {"Ag": "6 S (2 at 2.55, 2 at 2.66 and 2 at 3.21 Å) [AgS₆ octahedron, uneven bonds, angles 68 to 112°; 2 more S at 3.67 Å]", "Au": "4 S at 2.39 Å [AuS₄ square, angles 86 to 94°]", "S1": "1 S at 2.06 Å, 1 Au at 2.39 Å and 2 Ag at 2.66 and 3.21 Å", "S2": "1 S at 2.06 Å, 1 Au at 2.39 Å and 1 Ag at 2.55 Å"}, "shortest_distances_of_other_pairs_Å": {"Ag–Au": 3.99}, "lowest_mixture_of_other_formulas": [{"formula": "AgAuS2", "space_group": "P2_1/c", "share_of_atoms": 0.667, "formation_energy_eV_per_atom": -0.124, "structure_is_by_analogy": true}, {"formula": "S", "share_of_atoms": 0.333}], "energy_above_that_mixture_meV_per_atom": 14}, "notes_on_the_results": {"notes": ["With a gap as narrow as this crystal's, r²SCAN can put the wrong valley lowest, as it does in Ge.", "Through its 6 S, Ag shares edges with 2 Ag and 2 Au, and corners with 2 Au. Through its 4 S, Au shares edges with 2 Ag, and corners with 2 Ag.", "The relaxed crystal is itself among the listed phases, one built by analogy with a form of AgAuTe₄.", "No moments survive from a start with parallel spins.", "The band gap is indirect, from a point near k = (0.02, 0.5, 0.46) to the zone-boundary point k = (0, 0.5, 0). The least direct gap lies at a point near k = (0.26, 0.19, −0.44). Here k is in the reciprocal axes of the conventional cell."]}, "run_times": {"relaxation_and_ground_state": ["The learned potential PET-MAD, first guess at the structure, which DFT may not use (12 atoms): 17 s on 4 vCPUs (AMD EPYC).", "r²SCAN single point, 4 runs (12 atoms): from 12 s (40 k-points, spin-polarised) to 24 s (192 k-points) on 4 vCPUs (AMD EPYC), summing to 70 s.", "r²SCAN relaxation (12 atoms, 80 k-points, 6 steps): 13 s on 16 vCPUs (AMD EPYC).", "r²SCAN single point with band energies, 2 runs (12 atoms, 96 k-points): 7 s (bands at 56 k-points) and 12 s (bands at 161 k-points) on 16 vCPUs (AMD EPYC).", "r²SCAN single point with band energies (12 atoms, 96 k-points, bands at 26 k-points): 19 s on 4 vCPUs (AMD EPYC).", "r²SCAN+SOC single point with band energies (12 atoms, 48 k-points, bands at 16 k-points): 11 s on 16 vCPUs (AMD EPYC).", "Together these used 19 vCPU-minutes."]}}